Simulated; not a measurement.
{"formula": "CaZr(AsO4)2", "space_group": "C2/m", "property": "spin–orbit splittings at the band edges", "method": {"name": "r²SCAN with spin–orbit coupling", "program": "dft", "known_error": "In our tests on 11 semiconductors with no atom heavier than tellurium, r²SCAN's split-off energies were typically 5% under the measured ones (in Carrier and Wei, arXiv:cond-mat/0403409), while its gaps are usually too narrow, and its spin splittings have had only one test against measurement (Sakano et al., arXiv:1205.3005)."}, "notes": ["The bands, and so the gap, were made self-consistent with spin–orbit coupling, with no atom moved.", "The crystal has an inversion, which with time reversal keeps every level twofold, so no band's spins are split.", "Coordinates of k are in the reciprocal axes of the conventional cell.", "The remaining notes are on the crystal's structure and ground state.", "The gap in r²SCAN is typically 20 to 30% too narrow, by our tests."], "structure": {"cell": {"a": 8.396, "b": 5.614, "c": 7.21, "beta": 89.86}, "sites": [["Ca", "2a", 0, 0, 0], ["Zr", "2c", 0, 0, 0.5], ["As", "4i", 0.3593, 0, 0.2604], ["O", "4i", 0.2388, 0, 0.4473], ["O", "4i", 0.2716, 0, 0.0571], ["O", "8j", 0.0247, 0.2507, 0.7185]], "relaxed_in": "r²SCAN", "starting_structure": "a calculated one from the Alexandria database"}, "values": {"r²SCAN_gap_without_the_coupling_eV": 3.73, "r²SCAN_gap_with_the_coupling_eV": 3.73, "valence_top_at": "Γ", "conduction_bottom_at": "zone-boundary point k = (1, 0, 0)", "valence_spin_splitting_meV": 0, "valence_spin_splitting_coefficient_α_eV_Å": 0, "conduction_spin_splitting_meV": 0, "conduction_spin_splitting_coefficient_α_eV_Å": 0}, "ground_state": {"method": "r²SCAN", "program": "dft", "energy_above_hull_meV_per_atom": 36, "magnetic_order": "none"}, "notes_on_the_results": {"notes": ["Without the coupling, neither edge is a threefold level that lies clear of the other bands, so no split-off energy is given."]}, "run_times": {"this_property": ["r²SCAN+SOC single point with band energies (12 atoms, 48 k-points, with a search for the band edges over many further k-points): 5 s on 16 vCPUs (AMD EPYC)."]}}